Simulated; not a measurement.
{"reaction": "GaMe2(NSi2H6) → GaMe2 + NSi2H6", "what": "Loss of NSi2H6 from (disilylamido)dimethylgallium as a radical, in the gas", "ligands": {"Me": "methyl", "NSi2H6": "disilylamido"}, "about": "Each species is calculated as one uncharged molecule in vacuum, in its lowest form found, whatever its form in a real solid, liquid or vapour. Molecules are chosen to fill series, and some have never been made.", "series": ["Loss of NSi2H6 from MMe2(NSi2H6) as a radical, in the gas", "Loss of X from GaMe2X as a radical, in the gas"], "method": {"program": "The DFT code, in Gaussian basis sets, with all electrons and scalar relativity (X2C).", "structures": "Shapes, conformers and spins were searched with the learned potential OrbMol-v2. The lowest few of each spin were then relaxed in PBE0-D3(BJ), which also gave the harmonic vibrations. That used x2c-TZVPPall on C and H, and the energies' basis on other atoms.", "energies": "Single points on those structures, each with a search for lower electronic states, in x2c-TZVPPall (quadruple zeta from K on) with added diffuse functions, and with no counterpoise correction. Open shells are unrestricted, and so is a singlet where that lowers it. Each species has the spin that is lowest in ωB97M-V, which is the main method. ωB97M(2) is a double hybrid.", "CCSD(T)": "On restricted Hartree–Fock orbitals, in x2c-TZVPPall, plus MP2's change on going to x2c-QZVPPall with added diffuse functions. Hf to Hg instead have cc-pwCVTZ-PP and cc-pwCVQZ-PP, with core potentials. The valence is correlated, with any shells just under it, and the rest is frozen. It isn't extrapolated to a complete basis.", "thermal_terms": "An ideal gas at 1 bar, of rigid rotors with PBE0-D3(BJ)'s unscaled harmonic vibrations. The entropy of modes under about 100 cm⁻¹ is damped by Grimme's formula. Only one conformer counts, so entropies and free energies of floppy molecules are rough. All the methods share these terms, and the spin–orbit shift.", "charges_and_bond_orders": "Intrinsic charges and spin populations come from the DFT code's own form of intrinsic atomic orbitals, and bond orders are Wiberg–Mayer indices in similar orbitals.", "spin_orbit_coupling": "Only degenerate radicals' first-order lowering is counted, from their PBE0 orbitals, or for a free atom from the DFT code's built-in PBE atom."}, "check_against_measurements": "This reaction counts as unchecked, as the check had too few cases like it. On 36 measured main-group bond enthalpies (nearly all to H, halogens or alkyls, and none of them to Ga or In), ωB97M-V is off by a mean of 10 kJ/mol (3.1%), and passes the marks that were set beforehand.", "check_of_the_search": "Of 139 random reactions that were searched again, with 2.5 times the effort and other random starts, 0 of 263 species and 2 of 32 saddles came out over 4 kJ/mol lower. The largest fall in a barrier was 41 kJ/mol (13%). The reaction enthalpies moved by a mean of 0.1 kJ/mol (0.04%). That leaves out 1 whose repeat hadn't ended.", "products_less_reactants": {"enthalpy_at_298_K_kJ_per_mol": {"ωB97M-V": 418.6, "PBE0-D3(BJ)": 405.7, "r²SCAN-D4": 394.5, "ωB97M(2)": 430.4, "CCSD(T)": 433.0}, "agreement": "The 5 values agree on its sign. They span 39 kJ/mol, or 9% of ωB97M-V's.", "its_parts_kJ_per_mol": {"ωB97M-V electronic energy": 431.0, "spin–orbit shift": 0.0, "PBE0-D3(BJ) zero-point energy": -14.9, "heating to 298 K": 2.5}, "PBE0-D3(BJ)_entropy_at_298_K_J_per_mol_K": 197, "ωB97M-V_Gibbs_energy_at_1_bar_kJ_per_mol": {"298 K": 360, "500 K": 320, "700 K": 281}, "D3(BJ)_dispersion's_part_of_PBE0's_value_kJ_per_mol": 14.8}, "the_broken_bond_in_PBE0-D3(BJ)": {"ligand": "NSi2H6", "distances_Å": {"Ga–N": 1.865}, "bond_order": 0.87, "relaxed_force_constant_N_per_m": 278, "ligand's_intrinsic_charge_e": -0.39, "ligand's_Bader_charge_e": -0.61, "electronic_energy_to_part_the_unrelaxed_fragments_kJ_per_mol": 431, "their_relaxation_afterwards_kJ_per_mol": {"the rest": -4, "the ligand": -10}}, "ceilings_on_the_rate": {"method": "A rough ceiling, as no path was searched: the equilibrium constant, times the rate at which the two products would rejoin if every collision of hard spheres 5 Å across did so, and at most kT/h. A barrier to rejoining, a change of spin or the need to line up makes the real rate lower, perhaps by powers of ten. It's the forward rate alone, in the high-pressure limit, so a small molecule at a reactor's pressure can be far slower, and a surface far faster. The rates aren't checked against measurements, and an error of 10 kJ/mol changes one 8-fold at 300 °C. The methods share their entropies, whose error can be tenfold too, and isn't in the spread.", "200 °C": {"log10_of_the_rate_per_s": {"ωB97M-V": -26.2, "PBE0-D3(BJ)": -24.7, "r²SCAN-D4": -23.5, "ωB97M(2)": -27.5, "CCSD(T)": -27.8}, "spread_across_methods_in_powers_of_ten": 4.3, "in_ωB97M-V": {"set_by": "the products' parting", "ΔH_kJ_per_mol": 417, "log10_of_the_prefactor_of_exp(−ΔH/RT)_per_s": 19.9}}, "300 °C": {"log10_of_the_rate_per_s": {"ωB97M-V": -18.2, "PBE0-D3(BJ)": -17.0, "r²SCAN-D4": -16.0, "ωB97M(2)": -19.2, "CCSD(T)": -19.5}, "spread_across_methods_in_powers_of_ten": 3.5, "in_ωB97M-V": {"set_by": "the products' parting", "ΔH_kJ_per_mol": 417, "log10_of_the_prefactor_of_exp(−ΔH/RT)_per_s": 19.8}}, "400 °C": {"log10_of_the_rate_per_s": {"ωB97M-V": -12.6, "PBE0-D3(BJ)": -11.6, "r²SCAN-D4": -10.7, "ωB97M(2)": -13.5, "CCSD(T)": -13.7}, "spread_across_methods_in_powers_of_ten": 3.0, "in_ωB97M-V": {"set_by": "the products' parting", "ΔH_kJ_per_mol": 415, "log10_of_the_prefactor_of_exp(−ΔH/RT)_per_s": 19.7}}}, "species": [{"species": "GaMe2(NSi2H6)", "name": "(disilylamido)dimethylgallium", "formula": "C2H12GaNSi2", "spin": "singlet", "starts_relaxed": {"by the learned potential": 24, "by DFT, until clearly higher": 2}, "in_PBE0-D3(BJ)": {"bonds_to_the_centre": [{"ligand": "Me", "count": 2, "distances_Å": {"Ga–C": 1.949}, "bond_order": 0.9, "relaxed_force_constant_N_per_m": 240, "ligand's_intrinsic_charge_e": -0.28}, {"ligand": "NSi2H6", "count": 1, "distances_Å": {"Ga–N": 1.865}, "bond_order": 0.87, "relaxed_force_constant_N_per_m": 278, "ligand's_intrinsic_charge_e": -0.39}], "angles_degrees": {"C–Ga–C": [128], "C–Ga–N": [114, 118]}, "centre's_charge_e": {"intrinsic": 0.94, "Bader": 1.42}, "dipole_moment_D": 1.91, "highest_filled_level_eV": -7.42, "orbital_gap_eV": 6.81, "zero_point_energy_kJ_per_mol": 336.6, "entropy_at_298_K_J_per_mol_K": 452, "strongest_harmonic_infrared_bands_[cm⁻¹,km/mol]": [[918, 315], [945, 581], [963, 220], [2190, 297], [2201, 338]], "atoms_Å": "Ga 0.000 0.000 0.000; C 0.723 -1.543 0.945; H 1.380 -1.222 1.756; H -0.075 -2.157 1.361; H 1.321 -2.157 0.269; C -1.872 0.477 -0.284; H -2.096 1.429 0.203; H -2.078 0.602 -1.349; H -2.545 -0.282 0.115; Si 0.584 2.598 -1.568; N 1.207 1.211 -0.747; Si 2.917 1.005 -0.655; H -0.285 3.422 -0.683; H 1.721 3.443 -2.027; H -0.229 2.224 -2.759; H 3.572 2.114 0.094; H 3.541 0.960 -2.006; H 3.225 -0.271 0.043"}}, {"species": "GaMe2", "name": "dimethylgallium", "formula": "C2H6Ga", "spin": "doublet", "⟨S²⟩_in_ωB97M-V": 0.752, "starts_relaxed": {"by the learned potential": 16, "by DFT, until clearly higher": 1}, "in_PBE0-D3(BJ)": {"bonds_to_the_centre": [{"ligand": "Me", "count": 2, "distances_Å": {"Ga–C": 1.987}, "bond_order": 0.91, "relaxed_force_constant_N_per_m": 194, "ligand's_intrinsic_charge_e": -0.29}], "angles_degrees": {"C–Ga–C": [119]}, "centre's_charge_e": {"intrinsic": 0.59, "Bader": 0.81}, "centre's_intrinsic_spin_population": 0.76, "dipole_moment_D": 0.6, "highest_filled_level_eV": -4.92, "orbital_gap_eV": 3.0, "zero_point_energy_kJ_per_mol": 183.1, "entropy_at_298_K_J_per_mol_K": 323, "strongest_harmonic_infrared_bands_[cm⁻¹,km/mol]": [[501, 15], [542, 47], [774, 46], [3034, 21], [3117, 23]], "atoms_Å": "Ga 0.000 0.000 0.000; C -1.288 1.513 0.033; H -2.284 1.221 0.361; H -0.901 2.288 0.702; H -1.352 1.936 -0.973; C 1.880 0.365 -0.533; H 2.501 -0.528 -0.547; H 2.306 1.087 0.170; H 1.880 0.819 -1.527"}}, {"species": "NSi2H6", "name": "disilylaminyl radical", "formula": "H6NSi2", "smiles": "[SiH3][N][SiH3]", "spin": "doublet", "⟨S²⟩_in_ωB97M-V": 0.754}], "run_times": ["search over shapes, conformers and spins, with the learned potential OrbMol-v2, 3 runs (9 to 18 atoms): 14 to 92 s each on 4 vCPUs (AMD EPYC).", "PBE0-D3(BJ) relaxations and vibrations, in the DFT code (18 atoms): 211 s on 8 vCPUs (AMD EPYC).", "single points in four functionals, with PBE0's charges and bond orders, in the DFT code (18 atoms): 143 s on 8 vCPUs (AMD EPYC).", "PBE0-D3(BJ) relaxations and vibrations, in the DFT code, 2 runs (9 atoms): 34 to 87 s each on 4 vCPUs (AMD EPYC).", "single points in four functionals, with PBE0's charges and bond orders, in the DFT code, 2 runs (9 atoms): 33 to 61 s each on 4 vCPUs (AMD EPYC).", "CCSD(T) in a triple-zeta basis, and MP2 in a quadruple-zeta one, in the DFT code (18 atoms): 236 s on 16 vCPUs (AMD EPYC).", "CCSD(T) in a triple-zeta basis, and MP2 in a quadruple-zeta one, in the DFT code, 2 runs (9 atoms): 42 to 49 s each on 8 vCPUs (AMD EPYC).", "PBE0-D3(BJ) single points of the two unrelaxed fragments, in the DFT code (9 atoms): 18 s on 4 vCPUs (AMD EPYC)."]}